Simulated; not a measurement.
{"formula": "C6H8CoO4", "space_group": "C2/c", "property": "magnetic ordering temperature, exchange couplings and magnons", "method": {"name": "r²SCAN+rVV10 fit to collinear orders' energies, with a classical Monte Carlo", "program": "The DFT code and UppASD 6.0.2", "known_error": "On insulators in our tests, it came within a quarter of the measured ordering temperature for 8 of 17, and was mostly too high."}, "notes": ["These values belong to the calculated collinear order, which may well not be the real one, and another order would have others.", "The couplings are from the energies of collinear orders, with the relaxed crystal held. 10 runs were made, in cells of up to 76 atoms. The k-meshes have 16 to 36 points.", "The Curie–Weiss temperature is much rougher than an ordering temperature, and can have the wrong sign where couplings compete.", "A coupling's neighbours are the number of such pairs that an atom of its first site has, on average.", "With the same couplings, quantum spins S would have mean-field and Curie–Weiss temperatures (S + 1)/S times as large as these classical ones.", "The remaining notes are on the crystal's structure and ground state.", "Without a U, the gap in r²SCAN+rVV10 of a compound with moments on an open d shell can be several times too narrow.", "r²SCAN+rVV10 can choose the wrong magnetic order, or give one to a crystal that really has none."], "caution": "Some of these results are doubtful; see the notes after them.", "values": {"curie_temperature_K": null, "mean_field_temperature_K": 111, "curie_weiss_temperature_K": 111, "model_keeps_the_order": true, "magnon_bandwidth_meV": 38, "mean_spins_with_what_they_induce_μB": {"Co": 3.0}, "chief_couplings": [{"pair": "Co–Co", "distance_Å": 2.82, "neighbours": 2, "J_meV": 14.4}]}, "structure": {"cell": {"a": 13.325, "b": 11.47, "c": 4.673, "beta": 109.17}, "sites": [["Co", "4e", 0, 0.0685, 0.25], ["H", "8f", 0.0775, 0.3452, 0.1387], ["H", "8f", 0.1156, 0.395, 0.8295], ["H", "8f", 0.1992, 0.4202, 0.2073], ["H", "8f", 0.2287, 0.2047, 0.2817], ["C", "8f", 0.1258, 0.1562, 0.8491], ["C", "8f", 0.1447, 0.3578, 0.0572], ["C", "8f", 0.2018, 0.2422, 0.0545], ["O", "8f", 0.099, 0.0672, 0.9729], ["O", "8f", 0.0936, 0.1755, 0.5695]], "relaxed_in": "r²SCAN+rVV10", "starting_structure": "a measured one from the Crystallography Open Database"}, "ground_state": {"method": "r²SCAN+rVV10", "program": "dft", "energy_above_hull_meV_per_atom": 110, "magnetic_order": "ferromagnetic", "kind_of_order_is_decided_in_this_method": false}, "notes_on_the_results": {"notes": ["They are fitted to E = −Σ J e·e over pairs of unit vectors, so a positive J favours parallel spins. There are 3 couplings, out to 7.5 Å, which take in those of longer bonds. Of the couplings, 2 are too small to tell from none, and taken as none. The fit has no separate term for one bond within that reach. The fit misses the energies by 0.12 meV per spin, where those energies span 29 meV per spin.", "All of one atom's couplings add up to: Co +28.8 meV.", "In the model this order is stable against every small turn, so no spiral, canting or other order lies lower.", "In a classical Monte Carlo (UppASD) it orders at 3.4 K, against 111 K in mean field. Its couplings of over a twentieth of the strongest join the spins only into chains. The Monte Carlo's figure then rests on what little holds the order together, and on the shape of the sample that was simulated, so it isn't given as a value. Whether and where the real crystal orders would also depend on quantum fluctuations and on the anisotropy, which is left out.", "The magnons are from linear spin-wave theory without anisotropy, and some spins twist almost freely, at least in one direction, so no stiffness is given for the long waves.", "The remaining notes are on the crystal's structure and ground state.", "The magnetic order is undecided, since the lowest states are too close to rank with confidence."]}, "run_times": {"this_property": ["r²SCAN+rVV10 single point, 10 runs (spin-polarised): from 11 s (38 atoms, 36 k-points) to 41 s (76 atoms, 16 k-points) on 16 vCPUs (AMD EPYC), summing to 3.5 min.", "UppASD, classical Heisenberg Monte Carlo temperature scan with the model's ground state and spin waves (2 spins and 2 couplings per cell, supercells of some thousands of spins): 23 s on 16 vCPUs (AMD EPYC).", "Together these used 62 vCPU-minutes."]}}